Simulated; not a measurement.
{"material": "amorphous Al₀.₉Hf₀.₁O₁.₃₃N₀.₁₅ on GaN", "family": "amorphous insulators on GaN and silicon carbide", "design": {"channel": "GaN", "host": "Al", "guest": "Hf", "share": 0.1, "nitrogen": 0.1}, "what": "one periodic stack of amorphous Al₀.₉Hf₀.₁O₁.₃₃N₀.₁₅ and GaN(0001), with two interfaces", "formula": "Al46Ga120Hf5H18N128O76", "method": "Quenched from the melt with the learned potential PET-MAD, and partly relaxed in r²SCAN with the channel's inner planes held. The barriers use this stack's line-up, HSE06 edges for the channel, and dielectric-dependent PBE0 edges for the vibrating glass. The channel is two mirrored halves, whose backs are capped with hydrogen and face each other across a gap.", "check_against_measurements": {"summary": "Barriers for holes were compared with 18 photoemission values from three groups, mostly of simple oxides on GaN. A change of insulator within one group's values was 0.63 eV off, against 1.03 eV for predicting no change, but among the metal oxides alone it was hardly better than predicting no change. Barriers for electrons failed the same check (1.6 eV off, no better than no change), and oxynitrides, the interface's own dipole and the other properties are unchecked.", "properties": {"barrier for holes": {"bar": "missed, with an error in a change of 0.63 eV, where 0.5 was allowed and predicting no change gives 1.03", "least_change_taken_as_resolved": "0.65 eV"}}, "failed": {"barrier for electrons": "an error in a change of 1.63 eV, against a bar of 0.50 and 1.60 for predicting no change"}}, "known_limit": "Against 12 measured cases on GaN and SiC, ten of this method's conduction edges were within about 0.8 eV, as often high as low. MgO's was about 3 eV too low, and that of an oxide of Al and Ti 1.5 eV too high. So a change in the barrier for electrons between insulators was no better than predicting none.", "caveats": ["By our own rule, a cell is partly crystallised if its cations' strongest Bragg peak is over half a perfect crystal's. Glassy ones have 0.15 to 0.4 of it, and some lie between.", "The hybrid's gaps of these glasses can miss those of real films by about 2 eV either way. Silica's is 9.9 eV against a measured 8.9 (Afanas'ev and Stesmans, 2000), and MgO's barriers on GaN are 2.3 eV for holes and 0.1 for electrons, against a measured 1.2 and 2.8 (Supardan and colleagues, 2019)."], "against_photoemission": "This very pair wasn't compared. In the check's Al₂O₃ on GaN, the insulator's conduction edge over the channel's valence edge is 0.13 eV above the median of 3 series of measurements (whose values span 0.8 eV), and the barrier for holes is within 0.1 eV of the median of 2 series of measurements (whose values span 0.8 eV). Nitrogen moves the valence edge, and this design may miss by another amount.", "quench_ps": 13.8, "partly_crystallised": false, "strongest_bragg_peak_of_the_cations": 0.189, "barriers_ev": {"electrons": 2.016, "holes": 1.238}, "r2scan_gap_at_one_k_point_ev": 1.576, "largest_force_left_ev_angstrom": 0.106, "structure_from_learned_potential": {"lattice_angstrom": [[9.567, 5.524, 0.0], [-9.567, 5.524, 0.0], [0.0, 0.0, 45.666]], "sites_fractional": [["Ga", 0.0105, 0.5113, 0.6136], ["Ga", 0.1793, 0.8399, 0.6146], ["Ga", 0.0063, 0.0031, 0.6152], ["Ga", 0.1682, 0.3374, 0.6138], ["Ga", 0.3423, 0.6733, 0.6117], ["Ga", 0.3428, 0.1735, 0.6151], ["Ga", 0.5004, 0.4996, 0.6153], ["Ga", 0.6727, 0.8354, 0.6127], ["Ga", 0.5094, 0.0093, 0.6154], ["Ga", 0.6805, 0.3335, 0.6162], ["Ga", 0.8352, 0.6659, 0.6138], ["Ga", 0.8372, 0.1675, 0.6115], ["N", 0.1758, 0.6739, 0.599], ["N", 0.3401, 0.0079, 0.6001], ["N", 0.1731, 0.1708, 0.6016], ["N", 0.3372, 0.5017, 0.5996], ["N", 0.509, 0.8416, 0.6004], ["N", 0.5116, 0.3378, 0.6022], ["N", 0.6679, 0.6655, 0.6002], ["N", 0.8408, 0.0, 0.5992], ["N", 0.6733, 0.1706, 0.5989], ["N", 0.8398, 0.5033, 0.6001], ["N", 0.006, 0.8346, 0.6024], ["N", 0.0036, 0.3397, 0.6005], ["Ga", 0.1674, 0.6677, 0.5569], ["Ga", 0.3344, 0.0012, 0.5577], ["Ga", 0.1677, 0.167, 0.558], ["Ga", 0.334, 0.4999, 0.5572], ["Ga", 0.5015, 0.8354, 0.5574], ["Ga", 0.5021, 0.3339, 0.5584], ["Ga", 0.6664, 0.6659, 0.5574], ["Ga", 0.8344, 0.9997, 0.557], ["Ga", 0.6667, 0.1673, 0.5571], ["Ga", 0.8335, 0.4997, 0.5576], ["Ga", 0.001, 0.8335, 0.5582], ["Ga", 0.0006, 0.3346, 0.5574], ["N", 0.0, 0.5, 0.5435], ["N", 0.1667, 0.8333, 0.5435], ["N", 0.0, 0.0, 0.5435], ["N", 0.1667, 0.3333, 0.5435], ["N", 0.3333, 0.6667, 0.5435], ["N", 0.3333, 0.1667, 0.5435], ["N", 0.5, 0.5, 0.5435], ["N", 0.6667, 0.8333, 0.5435], ["N", 0.5, 0.0, 0.5435], ["N", 0.6667, 0.3333, 0.5435], ["N", 0.8333, 0.6667, 0.5435], ["N", 0.8333, 0.1667, 0.5435], ["Ga", 0.0, 0.5, 0.5007], ["Ga", 0.1667, 0.8333, 0.5007], ["Ga", 0.0, 0.0, 0.5007], ["Ga", 0.1667, 0.3333, 0.5007], ["Ga", 0.3333, 0.6667, 0.5007], ["Ga", 0.3333, 0.1667, 0.5007], ["Ga", 0.5, 0.5, 0.5007], ["Ga", 0.6667, 0.8333, 0.5007], ["Ga", 0.5, 0.0, 0.5007], ["Ga", 0.6667, 0.3333, 0.5007], ["Ga", 0.8333, 0.6667, 0.5007], ["Ga", 0.8333, 0.1667, 0.5007], ["N", 0.1667, 0.6667, 0.4866], ["N", 0.3333, 1.0, 0.4866], ["N", 0.1667, 0.1667, 0.4866], ["N", 0.3333, 0.5, 0.4866], ["N", 0.5, 0.8333, 0.4866], ["N", 0.5, 0.3333, 0.4866], ["N", 0.6667, 0.6667, 0.4866], ["N", 0.8333, 1.0, 0.4866], ["N", 0.6667, 0.1667, 0.4866], ["N", 0.8333, 0.5, 0.4866], ["N", 0.0, 0.8333, 0.4866], ["N", 1.0, 0.3333, 0.4866], ["Ga", 0.1667, 0.6667, 0.4438], ["Ga", 0.3333, 1.0, 0.4438], ["Ga", 0.1667, 0.1667, 0.4438], ["Ga", 0.3333, 0.5, 0.4438], ["Ga", 0.5, 0.8333, 0.4438], ["Ga", 0.5, 0.3333, 0.4438], ["Ga", 0.6667, 0.6667, 0.4438], ["Ga", 0.8333, 1.0, 0.4438], ["Ga", 0.6667, 0.1667, 0.4438], ["Ga", 0.8333, 0.5, 0.4438], ["Ga", 0.0, 0.8333, 0.4438], ["Ga", 1.0, 0.3333, 0.4438], ["N", 0.0, 0.5, 0.4298], ["N", 0.1667, 0.8333, 0.4298], ["N", 0.0, 0.0, 0.4298], ["N", 0.1667, 0.3333, 0.4298], ["N", 0.3333, 0.6667, 0.4298], ["N", 0.3333, 0.1667, 0.4298], ["N", 0.5, 0.5, 0.4298], ["N", 0.6667, 0.8333, 0.4298], ["N", 0.5, 0.0, 0.4298], ["N", 0.6667, 0.3333, 0.4298], ["N", 0.8333, 0.6667, 0.4298], ["N", 0.8333, 0.1667, 0.4298], ["Ga", 0.0, 0.5, 0.3869], ["Ga", 0.1667, 0.8333, 0.3869], ["Ga", 0.0, 0.0, 0.3869], ["Ga", 0.1667, 0.3333, 0.3869], ["Ga", 0.3333, 0.6667, 0.3869], ["Ga", 0.3333, 0.1667, 0.3869], ["Ga", 0.5, 0.5, 0.3869], ["Ga", 0.6667, 0.8333, 0.3869], ["Ga", 0.5, 0.0, 0.3869], ["Ga", 0.6667, 0.3333, 0.3869], ["Ga", 0.8333, 0.6667, 0.3869], ["Ga", 0.8333, 0.1667, 0.3869], ["N", 0.1667, 0.6667, 0.3729], ["N", 0.3333, 1.0, 0.3729], ["N", 0.1667, 0.1667, 0.3729], ["N", 0.3333, 0.5, 0.3729], ["N", 0.5, 0.8333, 0.3729], ["N", 0.5, 0.3333, 0.3729], ["N", 0.6667, 0.6667, 0.3729], ["N", 0.8333, 1.0, 0.3729], ["N", 0.6667, 0.1667, 0.3729], ["N", 0.8333, 0.5, 0.3729], ["N", 0.0, 0.8333, 0.3729], ["N", 1.0, 0.3333, 0.3729], ["H", 0.3333, 1.0, 0.3506], ["H", 0.1667, 0.1667, 0.3506], ["H", 0.3333, 0.5, 0.3506], ["H", 0.5, 0.8333, 0.3506], ["H", 0.6667, 0.6667, 0.3506], ["H", 0.6667, 0.1667, 0.3506], ["H", 0.8333, 0.5, 0.3506], ["H", 0.0, 0.8333, 0.3506], ["H", 1.0, 0.3333, 0.3506], ["Ga", 0.0022, 0.505, 0.0], ["Ga", 0.1667, 0.8356, 0.0002], ["Ga", 0.0054, 0.0047, 0.998], ["Ga", 0.1681, 0.3318, 0.0008], ["Ga", 0.3306, 0.6628, 0.0014], ["Ga", 0.3329, 0.1625, 0.0007], ["Ga", 0.4966, 0.4994, 0.0009], ["Ga", 0.6707, 0.8375, 0.0016], ["Ga", 0.4983, 0.9966, 0.0023], ["Ga", 0.6693, 0.3343, 0.0], ["Ga", 0.828, 0.6629, 0.9991], ["Ga", 0.8325, 0.1649, 0.999], ["N", 0.1669, 0.6696, 0.0145], ["N", 0.3318, 0.9972, 0.0156], ["N", 0.1698, 0.167, 0.0148], ["N", 0.3318, 0.4984, 0.0154], ["N", 0.4999, 0.8295, 0.0141], ["N", 0.5008, 0.3331, 0.0129], ["N", 0.6651, 0.6666, 0.0141], ["N", 0.8376, 0.0025, 0.0142], ["N", 0.6679, 0.1675, 0.0142], ["N", 0.8332, 0.4999, 0.0139], ["N", 0.996, 0.831, 0.0126], ["N", 0.9998, 0.3352, 0.0126], ["Ga", 0.1666, 0.6673, 0.0571], ["Ga", 0.3327, 0.9994, 0.0576], ["Ga", 0.1668, 0.1663, 0.057], ["Ga", 0.3331, 0.4996, 0.0575], ["Ga", 0.5, 0.8325, 0.0572], ["Ga", 0.5001, 0.3331, 0.0566], ["Ga", 0.6669, 0.6667, 0.0569], ["Ga", 0.8348, 0.0009, 0.0567], ["Ga", 0.6677, 0.1673, 0.0569], ["Ga", 0.8334, 0.5002, 0.0568], ["Ga", 0.9993, 0.8332, 0.056], ["Ga", 0.9998, 0.3336, 0.0562], ["N", 0.0, 0.5, 0.0709], ["N", 0.1667, 0.8333, 0.0709], ["N", 0.0, 0.0, 0.0709], ["N", 0.1667, 0.3333, 0.0709], ["N", 0.3333, 0.6667, 0.0709], ["N", 0.3333, 0.1667, 0.0709], ["N", 0.5, 0.5, 0.0709], ["N", 0.6667, 0.8333, 0.0709], ["N", 0.5, 0.0, 0.0709], ["N", 0.6667, 0.3333, 0.0709], ["N", 0.8333, 0.6667, 0.0709], ["N", 0.8333, 0.1667, 0.0709], ["Ga", 0.0, 0.5, 0.1137], ["Ga", 0.1667, 0.8333, 0.1137], ["Ga", 0.0, 0.0, 0.1137], ["Ga", 0.1667, 0.3333, 0.1137], ["Ga", 0.3333, 0.6667, 0.1137], ["Ga", 0.3333, 0.1667, 0.1137], ["Ga", 0.5, 0.5, 0.1137], ["Ga", 0.6667, 0.8333, 0.1137], ["Ga", 0.5, 0.0, 0.1137], ["Ga", 0.6667, 0.3333, 0.1137], ["Ga", 0.8333, 0.6667, 0.1137], ["Ga", 0.8333, 0.1667, 0.1137], ["N", 0.1667, 0.6667, 0.1278], ["N", 0.3333, 1.0, 0.1278], ["N", 0.1667, 0.1667, 0.1278], ["N", 0.3333, 0.5, 0.1278], ["N", 0.5, 0.8333, 0.1278], ["N", 0.5, 0.3333, 0.1278], ["N", 0.6667, 0.6667, 0.1278], ["N", 0.8333, 1.0, 0.1278], ["N", 0.6667, 0.1667, 0.1278], ["N", 0.8333, 0.5, 0.1278], ["N", 0.0, 0.8333, 0.1278], ["N", 1.0, 0.3333, 0.1278], ["Ga", 0.1667, 0.6667, 0.1706], ["Ga", 0.3333, 1.0, 0.1706], ["Ga", 0.1667, 0.1667, 0.1706], ["Ga", 0.3333, 0.5, 0.1706], ["Ga", 0.5, 0.8333, 0.1706], ["Ga", 0.5, 0.3333, 0.1706], ["Ga", 0.6667, 0.6667, 0.1706], ["Ga", 0.8333, 1.0, 0.1706], ["Ga", 0.6667, 0.1667, 0.1706], ["Ga", 0.8333, 0.5, 0.1706], ["Ga", 0.0, 0.8333, 0.1706], ["Ga", 1.0, 0.3333, 0.1706], ["N", 0.0, 0.5, 0.1846], ["N", 0.1667, 0.8333, 0.1846], ["N", 0.0, 0.0, 0.1846], ["N", 0.1667, 0.3333, 0.1846], ["N", 0.3333, 0.6667, 0.1846], ["N", 0.3333, 0.1667, 0.1846], ["N", 0.5, 0.5, 0.1846], ["N", 0.6667, 0.8333, 0.1846], ["N", 0.5, 0.0, 0.1846], ["N", 0.6667, 0.3333, 0.1846], ["N", 0.8333, 0.6667, 0.1846], ["N", 0.8333, 0.1667, 0.1846], ["Ga", 0.0, 0.5, 0.2275], ["Ga", 0.1667, 0.8333, 0.2275], ["Ga", 0.0, 0.0, 0.2275], ["Ga", 0.1667, 0.3333, 0.2275], ["Ga", 0.3333, 0.6667, 0.2275], ["Ga", 0.3333, 0.1667, 0.2275], ["Ga", 0.5, 0.5, 0.2275], ["Ga", 0.6667, 0.8333, 0.2275], ["Ga", 0.5, 0.0, 0.2275], ["Ga", 0.6667, 0.3333, 0.2275], ["Ga", 0.8333, 0.6667, 0.2275], ["Ga", 0.8333, 0.1667, 0.2275], ["N", 0.1667, 0.6667, 0.2415], ["N", 0.3333, 1.0, 0.2415], ["N", 0.1667, 0.1667, 0.2415], ["N", 0.3333, 0.5, 0.2415], ["N", 0.5, 0.8333, 0.2415], ["N", 0.5, 0.3333, 0.2415], ["N", 0.6667, 0.6667, 0.2415], ["N", 0.8333, 1.0, 0.2415], ["N", 0.6667, 0.1667, 0.2415], ["N", 0.8333, 0.5, 0.2415], ["N", 0.0, 0.8333, 0.2415], ["N", 1.0, 0.3333, 0.2415], ["H", 0.3333, 1.0, 0.2638], ["H", 0.1667, 0.1667, 0.2638], ["H", 0.3333, 0.5, 0.2638], ["H", 0.5, 0.8333, 0.2638], ["H", 0.6667, 0.6667, 0.2638], ["H", 0.6667, 0.1667, 0.2638], ["H", 0.8333, 0.5, 0.2638], ["H", 0.0, 0.8333, 0.2638], ["H", 1.0, 0.3333, 0.2638], ["O", 0.8338, 0.1407, 0.9591], ["Al", 0.9202, 0.9104, 0.8354], ["Al", 0.7568, 0.1987, 0.6794], ["N", 0.0324, 0.0288, 0.9572], ["O", 0.201, 0.5367, 0.6944], ["O", 0.6538, 0.1186, 0.9137], ["O", 0.8624, 0.3808, 0.9139], ["O", 0.3376, 0.1256, 0.9609], ["O", 0.5685, 0.5399, 0.7583], ["O", 0.45, 0.0665, 0.7061], ["O", 0.4988, 0.8596, 0.8788], ["O", 0.0306, 0.5793, 0.6529], ["Al", 0.2373, 0.5072, 0.7796], ["O", 0.7087, 0.264, 0.7108], ["Al", 0.8218, 0.9873, 0.6694], ["O", 0.8203, 0.8315, 0.9146], ["O", 0.6808, 0.8489, 0.757], ["Al", 0.1846, 0.8668, 0.8022], ["O", 0.1723, 0.8393, 0.9585], ["Al", 0.7491, 0.3561, 0.8008], ["Al", 0.9969, 0.2932, 0.8216], ["O", 0.7481, 0.3452, 0.655], ["N", 0.4091, 0.6497, 0.7968], ["Al", 0.9665, 0.8717, 0.7768], ["O", 0.5989, 0.1191, 0.8544], ["Al", 0.8381, 0.4987, 0.9409], ["O", 0.7021, 0.8473, 0.9602], ["Al", 0.4005, 0.8217, 0.7956], ["Al", 0.2005, 0.6899, 0.6711], ["Al", 0.2743, 0.6519, 0.7287], ["O", 0.2467, 0.7708, 0.7066], ["Al", 0.5961, 0.6928, 0.7378], ["Al", 0.7243, 0.5881, 0.8422], ["O", 0.3697, 0.9737, 0.8029], ["O", 0.5975, 0.6402, 0.8324], ["Al", 0.2473, 0.0665, 0.8859], ["Hf", 0.893, 0.3895, 0.7346], ["O", 0.4873, 0.3428, 0.7147], ["O", 0.0455, 0.3011, 0.8605], ["O", 0.2848, 0.1731, 0.7985], ["O", 0.5675, 0.2681, 0.8121], ["Al", 0.4105, 0.3342, 0.6797], ["O", 0.7947, 0.6235, 0.6547], ["O", 0.6746, 0.6613, 0.7065], ["O", 0.2338, 0.8574, 0.6539], ["O", 0.2274, 0.1554, 0.9155], ["O", 0.8147, 0.842, 0.8031], ["O", 0.5887, 0.9182, 0.8096], ["Al", 0.8564, 0.4756, 0.8816], ["O", 0.2622, 0.3652, 0.7632], ["Hf", 0.2928, 0.9363, 0.7344], ["N", 0.8201, 0.2485, 0.8148], ["Al", 0.145, 0.5923, 0.8381], ["N", 0.6836, 0.4307, 0.8653], ["O", 0.0895, 0.2068, 0.8116], ["Al", 0.5313, 0.0215, 0.8863], ["Al", 0.2169, 0.4116, 0.8728], ["O", 0.4822, 0.5242, 0.9608], ["O", 0.3364, 0.6698, 0.6521], ["Al", 0.1234, 0.2187, 0.9313], ["O", 0.1739, 0.3645, 0.6536], ["O", 0.2954, 0.5921, 0.8601], ["O", 0.11, 0.903, 0.9032], ["Al", 0.399, 0.4312, 0.7352], ["O", 0.226, 0.3964, 0.91], ["Al", 0.8318, 0.2122, 0.9238], ["O", 0.8528, 0.7115, 0.7555], ["Al", 0.4249, 0.1452, 0.7928], ["N", 0.7467, 0.3951, 0.7611], ["O", 0.9379, 0.3381, 0.6923], ["O", 0.8649, 0.7578, 0.859], ["N", 0.4847, 0.505, 0.658], ["O", 0.2862, 0.6284, 0.9617], ["O", 0.1942, 0.3432, 0.9609], ["O", 0.9893, 0.0067, 0.6558], ["Al", 0.5513, 0.2287, 0.7263], ["O", 0.2011, 0.9951, 0.7006], ["O", 0.9985, 0.5412, 0.858], ["Hf", 0.6499, 0.6788, 0.9369], ["Al", 0.1722, 0.6845, 0.9447], ["Al", 0.3243, 0.5186, 0.67], ["Al", 0.7054, 0.0745, 0.8303], ["Al", 0.854, 0.7118, 0.7166], ["O", 0.9051, 0.8844, 0.7058], ["O", 0.7704, 0.5389, 0.8081], ["O", 0.4176, 0.6113, 0.729], ["O", 0.4648, 0.6374, 0.9154], ["O", 0.1355, 0.5281, 0.7516], ["O", 0.8188, 0.1291, 0.6505], ["Al", 0.864, 0.515, 0.6699], ["Al", 0.6329, 0.7877, 0.7979], ["O", 0.4027, 0.0588, 0.9021], ["O", 0.8794, 0.6108, 0.9083], ["O", 0.0904, 0.0704, 0.8598], ["O", 0.1275, 0.4643, 0.8114], ["O", 0.3575, 0.8101, 0.7564], ["Al", 0.0962, 0.3324, 0.6902], ["Al", 0.3257, 0.5058, 0.9417], ["O", 0.134, 0.8656, 0.7651], ["O", 0.7502, 0.0337, 0.6992], ["O", 0.0335, 0.1583, 0.7035], ["O", 0.5033, 0.9994, 0.9628], ["Al", 0.4162, 0.5662, 0.8314], ["Al", 0.0642, 0.0216, 0.6923], ["Al", 0.3637, 0.0259, 0.6717], ["O", 0.2939, 0.3748, 0.6998], ["O", 0.3198, 0.3874, 0.8451], ["Al", 0.8654, 0.9888, 0.9399], ["O", 0.7743, 0.613, 0.9591], ["O", 0.4374, 0.1343, 0.7556], ["O", 0.3579, 0.1687, 0.8554], ["Al", 0.2325, 0.2024, 0.834], ["O", 0.0013, 0.5519, 0.9599], ["O", 0.8341, 0.0231, 0.8473], ["Al", 0.1543, 0.1887, 0.7773], ["Al", 0.7265, 0.5444, 0.7704], ["Al", 0.1685, 0.9943, 0.9411], ["O", 0.2286, 0.6895, 0.9098], ["Hf", 0.8622, 0.045, 0.7371], ["Al", 0.3768, 0.7076, 0.8937], ["O", 0.0526, 0.8962, 0.8142], ["O", 0.8938, 0.2256, 0.7507], ["O", 0.3556, 0.182, 0.6575], ["O", 0.6966, 0.8204, 0.6538], ["O", 0.521, 0.0542, 0.6536], ["Al", 0.9317, 0.7812, 0.8959], ["Al", 0.6584, 0.6536, 0.668], ["Al", 0.5537, 0.2577, 0.8512], ["Hf", 0.5151, 0.1481, 0.9406], ["N", 0.9427, 0.1374, 0.9116], ["Al", 0.9674, 0.1255, 0.873], ["N", 0.0168, 0.0392, 0.7597], ["O", 0.2174, 0.7372, 0.8155], ["O", 0.8923, 0.5785, 0.7064], ["O", 0.6813, 0.3347, 0.9578]]}, "structure_after_r2scan": {"lattice_angstrom": [[9.567, 5.524, 0.0], [-9.567, 5.524, 0.0], [0.0, 0.0, 45.666]], "sites_fractional": [["Ga", 0.0083, 0.511, 0.6134], ["Ga", 0.1763, 0.8387, 0.6148], ["Ga", 0.0025, 0.0017, 0.6152], ["Ga", 0.1646, 0.3364, 0.6137], ["Ga", 0.34, 0.6723, 0.612], ["Ga", 0.3401, 0.1728, 0.6152], ["Ga", 0.4967, 0.4977, 0.6154], ["Ga", 0.6707, 0.8334, 0.6129], ["Ga", 0.5069, 0.0091, 0.6158], ["Ga", 0.6785, 0.3357, 0.6158], ["Ga", 0.8333, 0.6633, 0.6155], ["Ga", 0.833, 0.1668, 0.6122], ["N", 0.1744, 0.6738, 0.599], ["N", 0.339, 0.0075, 0.6005], ["N", 0.1705, 0.1699, 0.6017], ["N", 0.3343, 0.5009, 0.5996], ["N", 0.5072, 0.8416, 0.6008], ["N", 0.5083, 0.3368, 0.6019], ["N", 0.666, 0.6639, 0.6003], ["N", 0.8378, 1.0, 0.5994], ["N", 0.6691, 0.1696, 0.5991], ["N", 0.8386, 0.5032, 0.5998], ["N", 0.0035, 0.8336, 0.6025], ["N", 0.9996, 0.3378, 0.6004], ["Ga", 0.1673, 0.6677, 0.5569], ["Ga", 0.3345, 0.0012, 0.5579], ["Ga", 0.1673, 0.1669, 0.5581], ["Ga", 0.3338, 0.4999, 0.5573], ["Ga", 0.5014, 0.8356, 0.5577], ["Ga", 0.5018, 0.3339, 0.5584], ["Ga", 0.6665, 0.6656, 0.5577], ["Ga", 0.8341, 0.9998, 0.5572], ["Ga", 0.6663, 0.1671, 0.5573], ["Ga", 0.8334, 0.5001, 0.5576], ["Ga", 0.0002, 0.8329, 0.5586], ["Ga", 0.9998, 0.3342, 0.5575], ["N", 0.0, 0.5, 0.5435], ["N", 0.1667, 0.8333, 0.5435], ["N", 0.0, 0.0, 0.5435], ["N", 0.1667, 0.3333, 0.5435], ["N", 0.3333, 0.6667, 0.5435], ["N", 0.3333, 0.1667, 0.5435], ["N", 0.5, 0.5, 0.5435], ["N", 0.6667, 0.8333, 0.5435], ["N", 0.5, 0.0, 0.5435], ["N", 0.6667, 0.3333, 0.5435], ["N", 0.8333, 0.6667, 0.5435], ["N", 0.8333, 0.1667, 0.5435], ["Ga", 0.0, 0.5, 0.5007], ["Ga", 0.1667, 0.8333, 0.5007], ["Ga", 0.0, 0.0, 0.5007], ["Ga", 0.1667, 0.3333, 0.5007], ["Ga", 0.3333, 0.6667, 0.5007], ["Ga", 0.3333, 0.1667, 0.5007], ["Ga", 0.5, 0.5, 0.5007], ["Ga", 0.6667, 0.8333, 0.5007], ["Ga", 0.5, 0.0, 0.5007], ["Ga", 0.6667, 0.3333, 0.5007], ["Ga", 0.8333, 0.6667, 0.5007], ["Ga", 0.8333, 0.1667, 0.5007], ["N", 0.1667, 0.6667, 0.4866], ["N", 0.3333, 1.0, 0.4866], ["N", 0.1667, 0.1667, 0.4866], ["N", 0.3333, 0.5, 0.4866], ["N", 0.5, 0.8333, 0.4866], ["N", 0.5, 0.3333, 0.4866], ["N", 0.6667, 0.6667, 0.4866], ["N", 0.8333, 1.0, 0.4866], ["N", 0.6667, 0.1667, 0.4866], ["N", 0.8333, 0.5, 0.4866], ["N", 0.0, 0.8333, 0.4866], ["N", 1.0, 0.3333, 0.4866], ["Ga", 0.1667, 0.6667, 0.4438], ["Ga", 0.3333, 1.0, 0.4438], ["Ga", 0.1667, 0.1667, 0.4438], ["Ga", 0.3333, 0.5, 0.4438], ["Ga", 0.5, 0.8333, 0.4438], ["Ga", 0.5, 0.3333, 0.4438], ["Ga", 0.6667, 0.6667, 0.4438], ["Ga", 0.8333, 1.0, 0.4438], ["Ga", 0.6667, 0.1667, 0.4438], ["Ga", 0.8333, 0.5, 0.4438], ["Ga", 0.0, 0.8333, 0.4438], ["Ga", 1.0, 0.3333, 0.4438], ["N", 0.0, 0.5, 0.4298], ["N", 0.1667, 0.8333, 0.4298], ["N", 0.0, 0.0, 0.4298], ["N", 0.1667, 0.3333, 0.4298], ["N", 0.3333, 0.6667, 0.4298], ["N", 0.3333, 0.1667, 0.4298], ["N", 0.5, 0.5, 0.4298], ["N", 0.6667, 0.8333, 0.4298], ["N", 0.5, 0.0, 0.4298], ["N", 0.6667, 0.3333, 0.4298], ["N", 0.8333, 0.6667, 0.4298], ["N", 0.8333, 0.1667, 0.4298], ["Ga", 0.0, 0.5, 0.3869], ["Ga", 0.1667, 0.8333, 0.3869], ["Ga", 0.0, 0.0, 0.3869], ["Ga", 0.1667, 0.3333, 0.3869], ["Ga", 0.3333, 0.6667, 0.3869], ["Ga", 0.3333, 0.1667, 0.3869], ["Ga", 0.5, 0.5, 0.3869], ["Ga", 0.6667, 0.8333, 0.3869], ["Ga", 0.5, 0.0, 0.3869], ["Ga", 0.6667, 0.3333, 0.3869], ["Ga", 0.8333, 0.6667, 0.3869], ["Ga", 0.8333, 0.1667, 0.3869], ["N", 0.1667, 0.6667, 0.3729], ["N", 0.3333, 1.0, 0.3729], ["N", 0.1667, 0.1667, 0.3729], ["N", 0.3333, 0.5, 0.3729], ["N", 0.5, 0.8333, 0.3729], ["N", 0.5, 0.3333, 0.3729], ["N", 0.6667, 0.6667, 0.3729], ["N", 0.8333, 1.0, 0.3729], ["N", 0.6667, 0.1667, 0.3729], ["N", 0.8333, 0.5, 0.3729], ["N", 0.0, 0.8333, 0.3729], ["N", 1.0, 0.3333, 0.3729], ["H", 0.3333, 1.0, 0.3506], ["H", 0.1667, 0.1667, 0.3506], ["H", 0.3333, 0.5, 0.3506], ["H", 0.5, 0.8333, 0.3506], ["H", 0.6667, 0.6667, 0.3506], ["H", 0.6667, 0.1667, 0.3506], ["H", 0.8333, 0.5, 0.3506], ["H", 0.0, 0.8333, 0.3506], ["H", 1.0, 0.3333, 0.3506], ["Ga", 0.9975, 0.5018, 0.0], ["Ga", 0.1631, 0.8332, 0.9999], ["Ga", 0.0003, 0.001, 0.9978], ["Ga", 0.164, 0.3285, 0.0005], ["Ga", 0.3262, 0.6594, 0.001], ["Ga", 0.3283, 0.1592, 0.0005], ["Ga", 0.4927, 0.4967, 0.0007], ["Ga", 0.6667, 0.8342, 0.0013], ["Ga", 0.4947, 0.9942, 0.0021], ["Ga", 0.6641, 0.3305, 0.9998], ["Ga", 0.8235, 0.6593, 0.9988], ["Ga", 0.8282, 0.1617, 0.9988], ["N", 0.1631, 0.6669, 0.0144], ["N", 0.3283, 0.9946, 0.0156], ["N", 0.1655, 0.1638, 0.0146], ["N", 0.3279, 0.4957, 0.0153], ["N", 0.496, 0.8266, 0.0139], ["N", 0.4966, 0.3303, 0.0129], ["N", 0.6614, 0.6639, 0.0141], ["N", 0.8334, 0.9995, 0.0142], ["N", 0.6642, 0.1648, 0.0141], ["N", 0.8286, 0.4966, 0.0139], ["N", 0.9924, 0.828, 0.0125], ["N", 0.9961, 0.3324, 0.0125], ["Ga", 0.1662, 0.6673, 0.0569], ["Ga", 0.3322, 0.9991, 0.0574], ["Ga", 0.1664, 0.166, 0.0568], ["Ga", 0.3326, 0.4993, 0.0573], ["Ga", 0.4996, 0.8322, 0.0569], ["Ga", 0.4995, 0.3328, 0.0564], ["Ga", 0.6664, 0.6664, 0.0568], ["Ga", 0.8343, 0.0005, 0.0566], ["Ga", 0.6672, 0.167, 0.0567], ["Ga", 0.8328, 0.4999, 0.0567], ["Ga", 0.9987, 0.8328, 0.0559], ["Ga", 0.9994, 0.3332, 0.0561], ["N", 0.0, 0.5, 0.0709], ["N", 0.1667, 0.8333, 0.0709], ["N", 0.0, 0.0, 0.0709], ["N", 0.1667, 0.3333, 0.0709], ["N", 0.3333, 0.6667, 0.0709], ["N", 0.3333, 0.1667, 0.0709], ["N", 0.5, 0.5, 0.0709], ["N", 0.6667, 0.8333, 0.0709], ["N", 0.5, 0.0, 0.0709], ["N", 0.6667, 0.3333, 0.0709], ["N", 0.8333, 0.6667, 0.0709], ["N", 0.8333, 0.1667, 0.0709], ["Ga", 0.0, 0.5, 0.1137], ["Ga", 0.1667, 0.8333, 0.1137], ["Ga", 0.0, 0.0, 0.1137], ["Ga", 0.1667, 0.3333, 0.1137], ["Ga", 0.3333, 0.6667, 0.1137], ["Ga", 0.3333, 0.1667, 0.1137], ["Ga", 0.5, 0.5, 0.1137], ["Ga", 0.6667, 0.8333, 0.1137], ["Ga", 0.5, 0.0, 0.1137], ["Ga", 0.6667, 0.3333, 0.1137], ["Ga", 0.8333, 0.6667, 0.1137], ["Ga", 0.8333, 0.1667, 0.1137], ["N", 0.1667, 0.6667, 0.1278], ["N", 0.3333, 1.0, 0.1278], ["N", 0.1667, 0.1667, 0.1278], ["N", 0.3333, 0.5, 0.1278], ["N", 0.5, 0.8333, 0.1278], ["N", 0.5, 0.3333, 0.1278], ["N", 0.6667, 0.6667, 0.1278], ["N", 0.8333, 1.0, 0.1278], ["N", 0.6667, 0.1667, 0.1278], ["N", 0.8333, 0.5, 0.1278], ["N", 0.0, 0.8333, 0.1278], ["N", 1.0, 0.3333, 0.1278], ["Ga", 0.1667, 0.6667, 0.1706], ["Ga", 0.3333, 1.0, 0.1706], ["Ga", 0.1667, 0.1667, 0.1706], ["Ga", 0.3333, 0.5, 0.1706], ["Ga", 0.5, 0.8333, 0.1706], ["Ga", 0.5, 0.3333, 0.1706], ["Ga", 0.6667, 0.6667, 0.1706], ["Ga", 0.8333, 1.0, 0.1706], ["Ga", 0.6667, 0.1667, 0.1706], ["Ga", 0.8333, 0.5, 0.1706], ["Ga", 0.0, 0.8333, 0.1706], ["Ga", 1.0, 0.3333, 0.1706], ["N", 0.0, 0.5, 0.1846], ["N", 0.1667, 0.8333, 0.1846], ["N", 0.0, 0.0, 0.1846], ["N", 0.1667, 0.3333, 0.1846], ["N", 0.3333, 0.6667, 0.1846], ["N", 0.3333, 0.1667, 0.1846], ["N", 0.5, 0.5, 0.1846], ["N", 0.6667, 0.8333, 0.1846], ["N", 0.5, 0.0, 0.1846], ["N", 0.6667, 0.3333, 0.1846], ["N", 0.8333, 0.6667, 0.1846], ["N", 0.8333, 0.1667, 0.1846], ["Ga", 0.0, 0.5, 0.2275], ["Ga", 0.1667, 0.8333, 0.2275], ["Ga", 0.0, 0.0, 0.2275], ["Ga", 0.1667, 0.3333, 0.2275], ["Ga", 0.3333, 0.6667, 0.2275], ["Ga", 0.3333, 0.1667, 0.2275], ["Ga", 0.5, 0.5, 0.2275], ["Ga", 0.6667, 0.8333, 0.2275], ["Ga", 0.5, 0.0, 0.2275], ["Ga", 0.6667, 0.3333, 0.2275], ["Ga", 0.8333, 0.6667, 0.2275], ["Ga", 0.8333, 0.1667, 0.2275], ["N", 0.1667, 0.6667, 0.2415], ["N", 0.3333, 1.0, 0.2415], ["N", 0.1667, 0.1667, 0.2415], ["N", 0.3333, 0.5, 0.2415], ["N", 0.5, 0.8333, 0.2415], ["N", 0.5, 0.3333, 0.2415], ["N", 0.6667, 0.6667, 0.2415], ["N", 0.8333, 1.0, 0.2415], ["N", 0.6667, 0.1667, 0.2415], ["N", 0.8333, 0.5, 0.2415], ["N", 0.0, 0.8333, 0.2415], ["N", 1.0, 0.3333, 0.2415], ["H", 0.3333, 1.0, 0.2638], ["H", 0.1667, 0.1667, 0.2638], ["H", 0.3333, 0.5, 0.2638], ["H", 0.5, 0.8333, 0.2638], ["H", 0.6667, 0.6667, 0.2638], ["H", 0.6667, 0.1667, 0.2638], ["H", 0.8333, 0.5, 0.2638], ["H", 0.0, 0.8333, 0.2638], ["H", 1.0, 0.3333, 0.2638], ["O", 0.8237, 0.1339, 0.9591], ["Al", 0.872, 0.8758, 0.8333], ["Al", 0.6865, 0.151, 0.6764], ["N", 0.0211, 0.0194, 0.9569], ["O", 0.1962, 0.5358, 0.694], ["O", 0.6403, 0.1076, 0.9131], ["O", 0.8504, 0.3704, 0.9144], ["O", 0.3286, 0.1189, 0.9609], ["O", 0.5499, 0.5318, 0.758], ["O", 0.4413, 0.0596, 0.7072], ["O", 0.4811, 0.8465, 0.8784], ["O", 0.0285, 0.5753, 0.6526], ["Al", 0.2211, 0.4976, 0.7797], ["O", 0.6933, 0.2512, 0.709], ["Al", 0.812, 0.9839, 0.6694], ["O", 0.8076, 0.8216, 0.9141], ["O", 0.6579, 0.8402, 0.7538], ["Al", 0.1561, 0.8543, 0.8023], ["O", 0.1643, 0.8326, 0.9583], ["Al", 0.7233, 0.3389, 0.7999], ["Al", 0.9768, 0.2832, 0.8213], ["O", 0.7337, 0.3318, 0.6543], ["N", 0.3946, 0.6427, 0.7976], ["Al", 0.9436, 0.8591, 0.7751], ["O", 0.5793, 0.1022, 0.854], ["Al", 0.8273, 0.4906, 0.9408], ["O", 0.6927, 0.8382, 0.9601], ["Al", 0.3745, 0.8118, 0.7965], ["Al", 0.1969, 0.687, 0.671], ["Al", 0.2601, 0.6456, 0.7287], ["O", 0.2343, 0.7666, 0.7067], ["Al", 0.5813, 0.6807, 0.7357], ["Al", 0.7004, 0.5615, 0.8429], ["O", 0.3416, 0.9606, 0.8039], ["O", 0.5693, 0.604, 0.8385], ["Al", 0.2292, 0.0593, 0.8851], ["Hf", 0.8729, 0.3784, 0.7341], ["O", 0.4712, 0.3324, 0.7159], ["O", 0.0197, 0.2877, 0.8603], ["O", 0.259, 0.1579, 0.7984], ["O", 0.5452, 0.2527, 0.8122], ["Al", 0.4024, 0.3287, 0.6803], ["O", 0.7901, 0.6172, 0.655], ["O", 0.6642, 0.6515, 0.7057], ["O", 0.2322, 0.856, 0.6539], ["O", 0.2165, 0.1465, 0.916], ["O", 0.7724, 0.8129, 0.8011], ["O", 0.567, 0.9128, 0.8076], ["Al", 0.8408, 0.4608, 0.8819], ["O", 0.2433, 0.3542, 0.7634], ["Hf", 0.2808, 0.9309, 0.7352], ["N", 0.7996, 0.2353, 0.8137], ["Al", 0.1261, 0.581, 0.8379], ["N", 0.6695, 0.4087, 0.8655], ["O", 0.0666, 0.1948, 0.8115], ["Al", 0.5141, 0.0084, 0.8864], ["Al", 0.1924, 0.3978, 0.8725], ["O", 0.4732, 0.5176, 0.9607], ["O", 0.3331, 0.6673, 0.6522], ["Al", 0.1113, 0.2099, 0.9309], ["O", 0.1634, 0.3643, 0.6533], ["O", 0.2751, 0.58, 0.8599], ["O", 0.094, 0.8929, 0.9026], ["Al", 0.3801, 0.4197, 0.7354], ["O", 0.2103, 0.3865, 0.9097], ["Al", 0.8183, 0.2004, 0.9236], ["O", 0.8338, 0.6975, 0.7544], ["Al", 0.4002, 0.1318, 0.7935], ["N", 0.7105, 0.3716, 0.7593], ["O", 0.9364, 0.3629, 0.6921], ["O", 0.842, 0.7381, 0.8585], ["N", 0.476, 0.498, 0.658], ["O", 0.276, 0.62, 0.9617], ["O", 0.1862, 0.3347, 0.9607], ["O", 0.9801, 0.0035, 0.6554], ["Al", 0.5475, 0.2295, 0.7294], ["O", 0.1936, 0.9966, 0.6999], ["O", 0.9826, 0.5312, 0.8585], ["Hf", 0.6387, 0.67, 0.9362], ["Al", 0.1616, 0.6762, 0.9447], ["Al", 0.3173, 0.5141, 0.6703], ["Al", 0.6851, 0.0625, 0.8294], ["Al", 0.8428, 0.7005, 0.7153], ["O", 0.8952, 0.8763, 0.7053], ["O", 0.7485, 0.5209, 0.8073], ["O", 0.4019, 0.6019, 0.7288], ["O", 0.4516, 0.6275, 0.9152], ["O", 0.1217, 0.5198, 0.7514], ["O", 0.8015, 0.1222, 0.6509], ["Al", 0.8712, 0.478, 0.6735], ["Al", 0.6033, 0.7842, 0.7925], ["O", 0.3873, 0.0483, 0.9021], ["O", 0.8617, 0.5986, 0.908], ["O", 0.0866, 0.0729, 0.8615], ["O", 0.109, 0.4544, 0.8112], ["O", 0.3395, 0.8012, 0.7569], ["Al", 0.0818, 0.3324, 0.6894], ["Al", 0.3146, 0.4967, 0.9413], ["O", 0.1144, 0.8582, 0.7648], ["O", 0.7207, 0.0138, 0.6981], ["O", 0.008, 0.1509, 0.7012], ["O", 0.4942, 0.9944, 0.9626], ["Al", 0.3994, 0.5536, 0.8323], ["Al", 0.052, 0.0173, 0.6921], ["Al", 0.3491, 0.0214, 0.6735], ["O", 0.2793, 0.365, 0.6995], ["O", 0.293, 0.3734, 0.8448], ["Al", 0.8542, 0.9784, 0.9394], ["O", 0.7649, 0.6064, 0.9593], ["O", 0.4205, 0.1231, 0.7564], ["O", 0.3431, 0.1582, 0.8548], ["Al", 0.2127, 0.1918, 0.834], ["O", 0.9914, 0.5453, 0.9599], ["O", 0.8157, 0.0039, 0.8464], ["Al", 0.1296, 0.1762, 0.7774], ["Al", 0.7047, 0.5313, 0.7698], ["Al", 0.158, 0.9863, 0.9405], ["O", 0.214, 0.6774, 0.9097], ["Hf", 0.8413, 0.0348, 0.7354], ["Al", 0.3607, 0.6941, 0.8933], ["O", 0.0173, 0.8792, 0.8132], ["O", 0.8763, 0.2151, 0.7492], ["O", 0.3526, 0.1791, 0.6573], ["O", 0.6904, 0.8147, 0.6536], ["O", 0.5173, 0.0509, 0.6555], ["Al", 0.9164, 0.7692, 0.8949], ["Al", 0.6542, 0.6459, 0.6671], ["Al", 0.5349, 0.2407, 0.8513], ["Hf", 0.5032, 0.1405, 0.94], ["N", 0.9288, 0.1254, 0.9111], ["Al", 0.951, 0.1108, 0.8721], ["N", 0.9927, 0.0279, 0.7589], ["O", 0.1913, 0.7247, 0.8153], ["O", 0.8813, 0.5661, 0.7071], ["O", 0.6697, 0.3273, 0.9577]]}, "definitions": "The barrier for holes is the channel's valence edge less the insulator's, and that for electrons is the insulator's conduction edge less the channel's. By our own rule, the glass's valence edge passes over one filled level for every 20 anions, which in oxides usually puts it 0.2 to 0.7 eV under the highest, and with nitrogen can put it further. Its conduction edge passes over up to as many empty levels that are spread over fewer than ten atoms.", "run_times": ["r²SCAN and HSE06 on the channel's crystal (4 atoms): 11 s on 16 vCPUs (Intel Xeon).", "melt, quench and vibrations of the glass with PET-MAD, 6 runs (124 atoms): 1,663 to 3,257 s each on 4 vCPUs (AMD EPYC, Intel Xeon).", "r²SCAN relaxation of the glass in the DFT code, 6 runs (124 atoms): 115 to 425 s each on 16 vCPUs (AMD EPYC, Intel Xeon).", "levels of the glass in the DFT code, once with HSE06 and twice with dielectric-dependent PBE0, 6 runs (124 atoms): 215 to 1,347 s each on 16 vCPUs (AMD EPYC, Intel Xeon).", "melt and quench of the insulator on the channel with PET-MAD, 10 runs (303 atoms): 1,576 to 2,410 s each on 16 vCPUs (AMD EPYC).", "r²SCAN relaxation of the stack in the DFT code, 10 runs (393 atoms): 357 to 1,080 s each on 16 vCPUs (AMD EPYC, Intel Xeon)."]}